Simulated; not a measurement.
{"formula": "La4GaC", "space_group": "Cmc2_1", "property": "relaxed structure and formation energy", "method": {"name": "r²SCAN", "program": "dft", "known_error": "On alloys and other crystals with few anions or none in our tests, it missed measured formation enthalpies by 0.05 eV per atom and volumes by 1.5% on average. Its competing phases and elements may have used any of our builds. Put on one zero, their energies agreed within 0.13 meV per atom in nine of ten, but about one magnetic run in fifty ended in another state."}, "notes": ["The hull is built from a list of measured and predicted phases of these elements, in the same method. Most of those were relaxed by a learned potential and then loosely by DFT, which in a few left the potential's cell as it was.", "The states at the Fermi level are averaged over about 0.1 eV.", "A label such as La1 counts that element's sites, in the structure's order.", "Our list of phases has no other structure of this formula, so none was compared."], "caution": "Some of these results are doubtful; see the notes after them.", "values": {"formation_energy_eV_per_atom": -0.29, "energy_above_hull_meV_per_atom": 70, "cohesive_energy_eV_per_atom": 4.65, "band_gap_eV": 0.0, "states_at_fermi_level_per_eV_per_atom": 0.67, "unenhanced_sommerfeld_coefficient_mJ_per_K2_per_mol_of_atoms": 1.59, "density_g_per_cm3": 6.18, "volume_Å3_per_atom": 28.55, "magnetic_order": "ferromagnetic", "kind_of_order_is_decided_in_this_method": false, "net_moment_μB_per_formula_unit": 0.22, "dimensions_of_bonding": 3, "is_polar": true, "nearest_neighbours_Å": {"La–C": 2.49, "La–Ga": 3.29}, "neighbours": {"La1": "2 C at 2.57 and 2.71 Å (134° apart), 8 La at 3.10 to 3.85 Å and 2 Ga at 3.29 Å", "La2": "1 C at 2.50 Å, 3 Ga (2 at 3.30 and 1 at 3.89 Å) and 7 La at 3.45 to 3.70 Å", "La3": "1 C at 2.49 Å, 7 La at 3.10 to 3.86 Å and 3 Ga (2 at 3.32 and 1 at 3.69 Å)", "La4": "2 C at 2.64 Å (165° apart), 8 La at 3.46 to 3.86 Å and 3 Ga (1 at 3.64, 1 at 3.65 and 1 at 3.96 Å)", "Ga": "11 La at 3.29 to 3.96 Å", "C": "6 La at 2.49 to 2.71 Å [CLa₆ octahedron, angles 73 to 109°]"}, "lowest_mixture_of_other_formulas": [{"formula": "La2C", "space_group": "R-3m", "share_of_atoms": 0.5, "formation_energy_eV_per_atom": -0.223, "structure_is_by_analogy": true}, {"formula": "La5Ga3", "space_group": "P4/ncc", "share_of_atoms": 0.333, "formation_energy_eV_per_atom": -0.557, "structure_is_from": "the Materials Project"}, {"formula": "La3Ga", "space_group": "P2_1/c", "share_of_atoms": 0.167, "formation_energy_eV_per_atom": -0.38, "structure_is_from": "our own calculations"}], "energy_above_that_mixture_meV_per_atom": 70}, "structure": {"cell": {"a": 5.242, "b": 18.793, "c": 6.954}, "sites": [["La", "4a", 0, 0.0366, 0], ["La", "4a", 0, 0.1783, 0.3695], ["La", "4a", 0, 0.1937, 0.8633], ["La", "4a", 0, 0.4237, 0.1087], ["Ga", "4a", 0, 0.3656, 0.6081], ["C", "4a", 0, 0.0903, 0.6387]], "relaxed_in": "r²SCAN", "before_relaxation": {"source": "a calculated one from the Alexandria database", "space_group": "Cmc2_1", "cell": {"a": 5.264, "b": 18.704, "c": 6.964}, "sites": [["La", "4a", 0, 0.0362, 0], ["La", "4a", 0, 0.1773, 0.3708], ["La", "4a", 0, 0.1941, 0.8664], ["La", "4a", 0, 0.4221, 0.1145], ["Ga", "4a", 0, 0.3652, 0.6101], ["C", "4a", 0, 0.0906, 0.641]]}}, "notes_on_the_results": {"notes": ["DFT reaches this structure both by itself and after a learned potential has taken the relaxation's first steps. No distortion of lower symmetry was looked for, except any that an order of spins or orbitals brings, so the crystal may be unstable against one.", "The formation energy is relative to double hcp La, α-Ga and graphite.", "The magnetic order is undecided, since no order with opposed spins was tried. DFT often gives a metal weak moments that the real one lacks, so this one's may not be real."]}, "run_times": {"relaxation_and_ground_state": ["The learned potential PET-MAD, first guess at the structure, which DFT may not use (12 atoms): 13 s on 4 vCPUs (AMD EPYC).", "r²SCAN single point, 3 runs (12 atoms): from 27 s (135 k-points, light settings) to 49 s (36 k-points, spin-polarised) on 4 vCPUs (AMD EPYC), summing to 2.0 min.", "r²SCAN single point, 3 runs (12 atoms, spin-polarised): from 23 s (135 k-points, light settings) to 75 s (288 k-points) on 16 vCPUs, summing to 2.1 min.", "r²SCAN relaxation, 2 runs (12 atoms, spin-polarised): 32 s (48 k-points, 4 steps) and 60 s (144 k-points, 7 steps) on 16 vCPUs (AMD EPYC).", "r²SCAN single point with band energies (12 atoms, 288 k-points, bands at 125 k-points, spin-polarised): 93 s on 16 vCPUs (AMD EPYC).", "Together these used 92 vCPU-minutes."]}}